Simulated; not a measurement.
{"formula": "KTl2Cl3", "space_group": "Immm", "property": "band gap", "method": {"name": "HSE06, without phonons or spin–orbit coupling, but for the values that name the coupling", "program": "dft", "known_error": "In our tests on ten halides of Tl or Pb, HSE06 without spin–orbit coupling missed the measured gap by 0.3 eV on average, either way."}, "notes": ["HSE06's band edges were sought on its k-mesh, at points where the ground state's bands lie at or near their edges, and where its own levels pointed to a narrower gap. So a place that symmetry doesn't fix is usually taken from those bands, and is only rough.", "The change that spin–orbit coupling makes to the gap is from HSE06 made self-consistent with it.", "In our tests on five halides of Tl or Pb, HSE06's gap with the coupling was 0.4 to 1.0 eV narrower than the measured one.", "Coordinates of k are in the reciprocal axes of the conventional cell."], "structure": {"cell": {"a": 4.44, "b": 6.312, "c": 13.513}, "sites": [["K", "2a", 0, 0, 0], ["Tl", "4i", 0, 0, 0.3318], ["Cl", "2d", 0.5, 0, 0.5], ["Cl", "4j", 0.5, 0, 0.1593]], "relaxed_in": "r²SCAN+rVV10", "starting_structure": "a calculated one from the Alexandria database"}, "values": {"band_gap_eV": 3.85, "gap_type": "indirect", "valence_top_at": "near k = (0, 0.51, 0)", "conduction_bottom_at": "zone-boundary point k = (0.5, 0.5, 0)", "least_direct_gap_eV": 3.93, "least_direct_gap_at": "zone-boundary point k = (0.5, 0.5, 0)", "band_gap_with_spin_orbit_eV": 3.6, "least_direct_gap_with_spin_orbit_eV": 3.67}, "ground_state": {"method": "r²SCAN+rVV10", "program": "dft", "energy_above_hull_meV_per_atom": 25, "band_gap_eV": 3.31, "band_gap_with_spin_orbit_eV": 3.05, "magnetic_order": "none"}, "run_times": {"this_property": ["HSE06 single point with band energies (6 atoms, 36 k-points, bands at 6 k-points): 7 s on 16 vCPUs (AMD EPYC).", "HSE06 single point (6 atoms, 32 k-points): 5 s on 16 vCPUs (AMD EPYC).", "HSE06+SOC single point (6 atoms, 32 k-points): 31 s on 16 vCPUs (AMD EPYC).", "Together these used 11 vCPU-minutes."]}}